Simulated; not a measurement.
{"formula": "La3Ir2", "space_group": "R-3c", "property": "plasma frequency and Fermi velocity", "method": {"name": "r²SCAN", "program": "The DFT code and BoltzTraP2 26.3.1", "known_error": "In our tests on 28 metals, its plasma frequencies missed the measured ones by 13% in the median and were mostly too high, most of all in the magnets Fe and FeSn, at 1.7 and 2.6 times the measured."}, "notes": ["BoltzTraP2 interpolated the bands from 580 irreducible k-points. The sums over the Fermi surface are at 300 K, without spin–orbit coupling. The plasma frequency is Drude's, unscreened. All electrons are taken to have one mean free path λ, which isn't calculated. Correlations that make electrons heavier are left out."], "structure": {"cell": {"a": 7.246, "c": 19.797}, "sites": [["La", "18e", 0.3298, 0, 0.25], ["Ir", "12c", 0, 0, 0.166]], "relaxed_in": "r²SCAN", "starting_structure": "a calculated one from the Alexandria database"}, "values": {"plasma_frequency_eV": 2.64, "rms_fermi_velocity_1e5_m_per_s": 4.42, "resistivity_times_mean_free_path_1e-16_ohm_m2": 32.5, "lowest_plasma_frequency_eV": 2.52, "highest_plasma_frequency_eV": 2.88, "resistivity_times_mean_free_path_along_best_axis_1e-16_ohm_m2": 28.8, "resistivity_times_mean_free_path_along_worst_axis_1e-16_ohm_m2": 34.8}, "ground_state": {"method": "r²SCAN", "program": "dft", "energy_above_hull_meV_per_atom": 16, "magnetic_order": "none"}, "notes_on_the_results": {"notes": ["The plasma frequency is 2.52 eV in the ab plane and 2.88 along c, with a root mean square of 2.64. On their own k-mesh, these sums have 0.41 states per eV and atom at the Fermi level.", "The resistivity times λ is 34.8 × 10⁻¹⁶ Ω m² in the ab plane and 28.8 along c, with a harmonic mean of 32.5.", "The remaining notes are on the crystal's structure and ground state.", "Another structure of this formula, one from the Materials Project in space group R-3, lies 5 meV per atom below the crystal."]}, "run_times": {"this_property": ["r²SCAN single point with band energies (10 atoms, 196 k-points, bands at 40 k-points): 22 s on 4 vCPUs (AMD EPYC).", "r²SCAN single point with band energies, 6 runs (10 atoms, 196 k-points): from 14 s (bands at 85 k-points) to 47 s (bands at 320 k-points) on 16 vCPUs (AMD EPYC), summing to 3.1 min.", "BoltzTraP2, band interpolation and Boltzmann transport, 4 runs (10 atoms, 6 bands): from 2 s (40 irreducible k-points) to 5 s (580 irreducible k-points) on 4 vCPUs (AMD EPYC), summing to 13 s.", "Together these used 53 vCPU-minutes."]}}